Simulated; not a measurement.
{"formula": "MgIn2SnAs4", "space_group": "I-42m", "property": "infrared spectrum", "method": {"name": "r²SCAN+rVV10, from the harmonic vibrations at Γ and the Born charges, with the response to a field in r²SCAN", "program": "dft", "known_error": "In our tests of r²SCAN on 200 measured infrared and Raman lines of 41 crystals, half of the frequencies were within 1.6% and nine in ten within 7%, soft ones worst, but no intensity was compared with a measurement."}, "notes": ["By symmetry, the optical modes are 2A1 + 2B1, seen in Raman spectra alone; 4B2 + 6E, seen in both Raman and infrared spectra; and A2, seen in neither.", "The lines are at their harmonic, transverse frequencies. Stability away from Γ wasn't calculated. Only some are described one by one, mostly the strongest. Intensities are areas, averaged over directions and for a mole of the formula as it's written. A relative one has the largest as 100. Brackets give the direction of the field that is absorbed. Only the main shares of the kinetic energy are given. A line with no motion named may still stretch bonds.", "The values leave out spin–orbit coupling."], "caution": "Some of these results are doubtful; see the notes after them.", "structure": {"cell": {"a": 6.076, "c": 12.018}, "sites": [["Mg", "2a", 0, 0, 0], ["In", "4d", 0, 0.5, 0.25], ["Sn", "2b", 0, 0, 0.5], ["As", "8i", 0.2493, 0.2493, 0.1229]], "relaxed_in": "r²SCAN+rVV10", "starting_structure": "a calculated one, made by putting other elements into a structure from the Materials Project or the Crystallography Open Database and relaxing it with the learned potential PET-OMat"}, "values": {"infrared_active_lines": 10, "strongest_line_cm-1": 212, "its_intensity_km_per_mol": 548, "total_intensity_km_per_mol": 1778, "highest_polar_longitudinal_frequency_cm-1": 304, "lines": [{"frequency_cm-1": 58, "symmetry": "E (⊥ c)", "relative_intensity": 1, "raman_active": true, "kinetic_energy": "As 40%, In 31%, Sn 22%"}, {"frequency_cm-1": 186, "symmetry": "B2 (∥ c)", "relative_intensity": 13, "raman_active": true, "kinetic_energy": "In 59%, As 20%, Sn 16%"}, {"frequency_cm-1": 212, "symmetry": "E (⊥ c)", "relative_intensity": 100, "raman_active": true, "kinetic_energy": "As 65%, In 34%"}, {"frequency_cm-1": 222, "symmetry": "B2 (∥ c)", "relative_intensity": 53, "raman_active": true, "kinetic_energy": "As 65%, Sn 29%", "motion": "stretches Sn–As"}, {"frequency_cm-1": 223, "symmetry": "E (⊥ c)", "relative_intensity": 23, "raman_active": true, "kinetic_energy": "As 63%, Sn 32%", "motion": "stretches Sn–As"}, {"frequency_cm-1": 287, "symmetry": "E (⊥ c)", "relative_intensity": 97, "raman_active": true, "kinetic_energy": "Mg 76%, As 24%", "motion": "stretches Mg–As"}, {"frequency_cm-1": 296, "symmetry": "B2 (∥ c)", "relative_intensity": 35, "raman_active": true, "kinetic_energy": "Mg 74%, As 25%", "motion": "stretches Mg–As"}], "all_absorbing_lines_cm-1": [58, 84, 92, 174, 186, 212, 222, 223, 287, 296], "their_relative_intensities": [1, 1, 2, 0, 13, 100, 53, 23, 97, 35]}, "ground_state": {"method": "r²SCAN+rVV10", "program": "dft", "energy_above_hull_meV_per_atom": 0, "magnetic_order": "none"}, "notes_on_the_results": {"notes": ["The second strongest line, at 287 cm⁻¹, is 97% as strong as the strongest, so a small error could make them change places.", "The Born charges, as means over directions and each element's atoms, are 1.82 for Mg, 2.58 for In, 2.47 for Sn and −2.36 for As.", "The remaining notes are on the crystal's structure and ground state.", "At its size, the gap in r²SCAN+rVV10 is typically 20 to 40% too narrow, by our tests, and can be under half the real one."]}, "run_times": {"this_property": ["r²SCAN+rVV10 finite-difference Γ-point phonons with their ground state (8 atoms, 200 k-points): 2.0 min on 16 vCPUs (AMD EPYC).", "r²SCAN DFPT permittivity and Born charges with their ground state (8 atoms, 200 k-points, 4,320-point k-mesh for the field's response in a reduced basis): 40 min on 32 vCPUs (Intel Xeon).", "Together these used 22 vCPU-hours."]}}